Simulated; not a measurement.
{"formula": "Ca3MnFe2O8", "space_group": "P2_1", "property": "effective masses", "method": {"name": "r²SCAN+U without spin–orbit coupling or phonons, as the bare bands' conductivity masses, averaged over each edge's carriers at 300 K", "program": "The DFT code and BoltzTraP2 26.3.1"}, "notes": ["A carrier's mass is the harmonic mean over directions.", "The distance to the next band is the least at one k-point, among the states within 0.1 eV of the edge.", "The moments are held in their order, which a real crystal may have lost at 300 K. Another order, even of nearly the same energy, can halve or double a heavy mass.", "Values are capped at 50 mₑ. A heavier mass is only rough, and the interpolation's noise can make it far too light.", "These masses can depend strongly on the U, and with the same U two codes differed by a quarter in one of our tests. Real carriers in such a crystal may hop as small polarons, which are left out.", "The remaining notes are on the crystal's structure and ground state.", "In our tests on oxides, the gap in r²SCAN with a U missed measured ones by 0.5 eV on average, and was about as often too wide as too narrow.", "r²SCAN+U can choose the wrong magnetic order, or give one to a crystal that really has none."], "caution": "Some of these results are doubtful; see the notes after them.", "structure": {"cell": {"a": 5.489, "b": 5.374, "c": 11.067, "beta": 90.14}, "sites": [["Ca", "2a", 0.2247, -0.0018, 0.1914], ["Ca", "2a", 0.2244, 0, 0.8079], ["Ca", "2a", 0.2355, 0.0407, 0.5001], ["Mn", "2a", 0.2595, 0.5189, 0.6691], ["Fe", "2a", 0.2594, 0.5187, 0.3328], ["Fe", "2a", 0.3166, 0.4618, 0.9985], ["O", "2a", 0.0031, 0.7857, 0.3516], ["O", "2a", 0.0208, 0.7766, 0.6473], ["O", "2a", 0.1792, 0.5439, 0.1452], ["O", "2a", 0.1818, 0.5413, 0.8486], ["O", "2a", 0.329, 0.5089, 0.5053], ["O", "2a", 0.3688, 0.1107, 0.0002], ["O", "2a", 0.4797, 0.2594, 0.6999], ["O", "2a", 0.4882, 0.2487, 0.301]], "relaxed_in": "r²SCAN+U (U = 1.7 eV on Mn and 2.5 eV on Fe)", "starting_structure": "a guess, made by putting other elements into another crystal's structure, and relaxing or resizing it with learned potentials"}, "values": {"electron_mass_mₑ": 7.1, "electron_masses_by_direction_mₑ": {"along b": 5.1, "at 3° from c": 6.2, "at 3° from the normal to the bc plane": 16}, "electron_density_of_states_mass_mₑ": 7.0, "effective_density_of_conduction_states_at_300_K_per_cm3": 4.6e+20, "distance_to_the_next_conduction_band_of_its_spin_eV": 0.13, "hole_mass_mₑ": 1.5, "hole_masses_by_direction_mₑ": {"along b": 0.81, "along a": 1.3, "along c": "over 50"}, "hole_density_of_states_mass_mₑ": 2.0, "effective_density_of_valence_states_at_300_K_per_cm3": 7.2e+19, "distance_to_the_next_valence_band_of_its_spin_eV": 0.05}, "ground_state": {"method": "r²SCAN+U", "program": "dft", "energy_above_hull_meV_per_atom": 0, "magnetic_order": "antiferromagnetic"}, "notes_on_the_results": {"notes": ["Holes: 0.81 mₑ along b, 1.30 along a and 52 along c, with a harmonic mean of 1.48. Their density-of-states mass, with all bands and valleys, is 2.03 mₑ. At the edge's own wavevector, the next band of its spin lies 0.08 eV lower. Among the states within 0.1 eV of the edge, that vertical distance falls to about 0.05 eV.", "The magnetic cell is twice as large as the crystal's primitive cell. That folds the bands, so the next band can be the same one, brought from another wavevector."], "on_the_method": {"known_error": "We have no test on magnets or on bands as narrow as its electrons', whose masses depend strongly on the functional and the U, and whose real carriers often hop as small polarons."}}, "run_times": {"this_property": ["r²SCAN+U single point with band energies, 9 runs (56 atoms, 72 k-points, spin-polarised): from 1.7 min (bands at 1 k-point) to 7.9 min (bands at 160 k-points) on 16 vCPUs (AMD EPYC), summing to 48 min.", "BoltzTraP2, band interpolation and Boltzmann transport (56 atoms, 24 bands, 440 irreducible k-points): 6 s on 4 vCPUs (AMD EPYC).", "Together these used 13 vCPU-hours."]}}